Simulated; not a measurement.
{"formula": "V2O5", "space_group": "Pmmn", "property": "Bader charges", "method": {"name": "r²SCAN+rVV10, with Bader's analysis of the density", "program": "our DFT code", "known_error": "In our tests on over 100 crystals, our DFT code's and VASP's mean charges of an element differed by 0.01 e in the median, and by about 0.3 e at most, in perchlorates, where our DFT code's match a calculation with all the electrons."}, "notes": ["Sites are numbered by element in the order of the structure's list, and are given only where an element's atoms differ by 0.05 e or more.", "A Bader charge is not an oxidation state: in a salt it's usually smaller, and in an alloy it also counts how the atoms share the space.", "Our own script averages the atoms' charges, and gives any maximum of the density on a bond between two like atoms of a non-metal or metalloid to those atoms.", "The remaining notes are on the crystal's structure and ground state.", "A real form can lie above another if it is made at high pressure or temperature. DFT can also misrank two forms, as r²SCAN puts rutile above anatase, and hcp Co above bcc.", "In our tests on thirteen oxides of pentavalent V, the gap in r²SCAN was from 13% narrower than the measured one to 30% wider, and more often wider."], "caution": "The crystal's structure or ground state is in some doubt; see the notes after the results.", "values": {"mean_charges_e": {"V": 2.32, "O": -0.93}, "charges_of_unlike_sites_e": {"O1": -0.97, "O2": -0.74, "O3": -1.09}, "mean_basin_volumes_Å3": {"V": 6.8, "O": 14.2}}, "structure": {"origin_choice": 2, "cell": {"a": 3.535, "b": 11.564, "c": 4.222}, "sites": [["V", "4e", 0.25, 0.1018, 0.1119], ["O", "2a", 0.25, 0.25, 1.0065], ["O", "4e", 0.25, 0.1032, 0.4853], ["O", "4e", 0.25, 0.5687, 0.9962]], "relaxed_in": "r²SCAN+rVV10", "starting_structure": "a calculated one from the Materials Project"}, "ground_state": {"method": "r²SCAN+rVV10", "program": "our DFT code", "energy_above_hull_meV_per_atom": 13, "magnetic_order": "none"}, "notes_on_the_results": {"notes": ["The remaining notes are on the crystal's structure and ground state.", "The crystal's relaxation moved far from the starting structure.", "The crystal lies 13 meV per atom above another structure of this formula, one from our own calculations in space group P4/n."]}, "run_times": {"this_property": ["Our DFT code, r²SCAN+rVV10 single point with Bader charges (14 atoms, 224 k-points): 36 s on 4 vCPUs (AMD EPYC)."]}}